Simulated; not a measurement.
{"formula": "Y3Mg4Pt4", "space_group": "Immm", "property": "plasma frequency and Fermi velocity", "method": {"name": "r²SCAN", "program": "Our DFT code and BoltzTraP2 26.3.1", "known_error": "In our tests on 28 metals, its plasma frequencies missed the measured ones by 13% in the median and were mostly too high, most of all in the magnets Fe and FeSn, at 1.7 and 2.6 times the measured."}, "notes": ["BoltzTraP2 interpolated the bands from 3555 irreducible k-points. The sums over the Fermi surface are at 300 K, without spin–orbit coupling. The plasma frequency is Drude's, unscreened. All electrons are taken to have one mean free path λ, which isn't calculated. Correlations that make electrons heavier are left out."], "values": {"plasma_frequency_eV": 3.66, "rms_fermi_velocity_1e5_m_per_s": 4.8, "resistivity_times_mean_free_path_1e-16_ohm_m2": 19.0, "lowest_plasma_frequency_eV": 3.39, "highest_plasma_frequency_eV": 3.96, "resistivity_times_mean_free_path_along_best_axis_1e-16_ohm_m2": 16.5, "resistivity_times_mean_free_path_along_worst_axis_1e-16_ohm_m2": 21.4}, "structure": {"cell": {"a": 3.878, "b": 7.956, "c": 14.805}, "sites": [["Y", "2a", 0, 0, 0], ["Y", "4j", 0.5, 0, 0.3871], ["Mg", "8l", 0, 0.3082, 0.327], ["Pt", "4h", 0, 0.201, 0.5], ["Pt", "4i", 0, 0, 0.2377]], "relaxed_in": "r²SCAN", "starting_structure": "a calculated one from the Alexandria database"}, "ground_state": {"method": "r²SCAN", "program": "our DFT code", "energy_above_hull_meV_per_atom": 39, "magnetic_order": "none"}, "repeats": [{"of": "a sum over the Fermi surface", "report": ["Fermi surface at 300 K, on the structure that our DFT code relaxed, by BoltzTraP2 on VASP's bands in r²SCAN without spin–orbit coupling.", "The plasma frequency is 3.96 eV along a, 3.60 along c and 3.39 along b, with a root mean square of 3.66. The root-mean-square velocity is 4.80 × 10⁵ m/s. On its own k-mesh and at 300 K, this sum has 0.46 states per eV and atom at the Fermi level.", "With one mean free path for all electrons, the resistivity times that path is 16.5 × 10⁻¹⁶ Ω m² along a, 19.9 along c and 21.4 along b, with a harmonic mean of 19.0.", "Each run chooses its own uniform k-mesh, which here has 25,600 points, so part of any difference from another run may be the mesh's."], "run_times": {"this_calculation": ["BoltzTraP2, band interpolation and Boltzmann transport, 4 runs (11 atoms, 7 bands): from 4 s (77 irreducible k-points) to 12 s (1,151 irreducible k-points) on 4 vCPUs (AMD EPYC), summing to 26 s.", "BoltzTraP2, band interpolation and Boltzmann transport (11 atoms, 7 bands, 3,555 irreducible k-points): 41 s on 32 vCPUs (Intel Xeon)."]}}], "notes_on_the_results": {"notes": ["The plasma frequency is 3.96 eV along a, 3.60 along c and 3.39 along b, with a root mean square of 3.66. On their own k-mesh, these sums have 0.46 states per eV and atom at the Fermi level.", "The resistivity times λ is 16.5 × 10⁻¹⁶ Ω m² along a, 19.8 along c and 21.4 along b, with a harmonic mean of 19.0."]}, "run_times": {"this_property": ["Our DFT code, r²SCAN single point with band energies, 11 runs (11 atoms, 225 k-points): from 11 s (bands at 77 k-points) to 40 s (bands at 1,185 k-points) on 16 vCPUs (AMD EPYC), summing to 4.4 min.", "BoltzTraP2, band interpolation and Boltzmann transport, 4 runs (11 atoms, 7 bands): from 4 s (77 irreducible k-points) to 9 s (1,151 irreducible k-points) on 4 vCPUs (AMD EPYC), summing to 23 s.", "BoltzTraP2, band interpolation and Boltzmann transport (11 atoms, 7 bands, 3,555 irreducible k-points): 44 s on 32 vCPUs (AMD EPYC).", "Together these used 96 vCPU-minutes."]}}